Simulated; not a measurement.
{"formula": "NiCo4VS8", "space_group": "R3m", "property": "band gap and magnetic moments under pressure", "method": {"name": "r²SCAN, from cells of slightly less and more volume with the shape and atoms relaxed, at 0 K", "program": "dft", "known_error": "In our tests of r²SCAN on nine mostly stiff crystals without moments, the gap's dE/d ln V was on average 1.0 eV from the measured one and its dE/dP 7 meV per GPa, though a soft crystal's error per GPa can be many times that, and those tests say nothing of a magnet's slopes."}, "notes": ["The remaining notes are on the crystal's structure and ground state.", "r²SCAN's large moments can open a gap in a chalcogenide or pnictide of Fe, Co or Ni that is really a metal, as FeSe is, though a real gap may also be over twice as wide.", "r²SCAN can choose the wrong magnetic order, or give one to a crystal that really has none."], "caution": "The crystal's structure or ground state is in some doubt; see the notes after the results.", "structure": {"cell": {"a": 6.792, "c": 15.789}, "sites": [["Ni", "3a", 0, 0, 0], ["Co", "3a", 0, 0, 0.2437], ["Co", "9b", 0.1697, 0.8303, 0.4551], ["V", "3a", 0, 0, 0.6521], ["S", "3a", 0, 0, 0.3834], ["S", "3a", 0, 0, 0.864], ["S", "9b", 0.1661, 0.8339, 0.7149], ["S", "9b", 0.1839, 0.8161, 0.2041]], "relaxed_in": "r²SCAN", "starting_structure": "a calculated one from the Alexandria database"}, "values": {"gap_slope_with_pressure_meV_per_GPa": -18.4, "gap_slope_with_log_volume_eV": 2.27, "least_direct_gap_slope_with_log_volume_eV": 1.29, "log_moment_slope_with_log_volume": 0.9, "hydrostatic_bulk_modulus_GPa": 123}, "ground_state": {"method": "r²SCAN", "program": "dft", "energy_above_hull_meV_per_atom": 29, "band_gap_eV": 0.15, "magnetic_order": "antiferromagnetic", "kind_of_order_is_decided_in_this_method": false}, "notes_on_the_results": {"notes": ["With 1% less and more volume (steps of 0.01 in ln V), and the shape and atoms relaxed, in the same magnetic order, the pressure changes by +1.26 and −1.20 GPa, which is a bulk modulus of 123 GPa. Each 1% of volume changes a by 0.30% and c by 0.40%.", "The r²SCAN gap changes by −23 meV when squeezed and by +22 meV when stretched, so dE/d ln V is 2.27 eV and dE/dP is −18.4 meV per GPa.", "The least direct gap changes by −14 meV when squeezed and by +12 meV when stretched, so its dE/d ln V is 1.29 eV and its dE/dP is −10.5 meV per GPa.", "The integral of the spin density's size, which is 0.21 μB per atom, changes by −0.88% when squeezed and by +0.91% when stretched, so d ln m/d ln V is 0.90.", "The remaining notes are on the crystal's structure and ground state.", "The magnetic order is undecided, since the states that were compared may fill their orbitals differently."]}, "run_times": {"this_property": ["r²SCAN relaxation in a fixed cell, 7 runs (28 atoms, 96 k-points, spin-polarised): from 72 s (1 step) to 4.4 min (5 steps) on 16 vCPUs (AMD EPYC), summing to 20 min.", "r²SCAN single point with band energies, 3 runs (28 atoms, 96 k-points, bands at 122 k-points, spin-polarised): 2.1 to 2.8 min each on 16 vCPUs (AMD EPYC), summing to 7.7 min.", "Together these used 7.4 vCPU-hours."]}}